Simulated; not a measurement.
{"material": "amorphous SiO₂/largely crystalline HfO₂ with an oxide layer of 50% Mg and 50% Sr", "family": "dipole layers between amorphous silica and largely crystalline hafnia", "design": {"dopant": "Mg", "codopant": "Sr", "share": 50}, "added_cations_1e14_per_cm2": {"Mg": 3.63, "Sr": 3.63}, "method": "Learned potentials made this structure. NEP89 quenched the two films, and PET-MAD relaxed them, and then, with every mass set to 25 u, melted the middle of the stack at 5000 K, held it at 3200 K for 4.5 ps, cooled it to 1400 K in 9 ps and then to 100 K, and relaxed it. r²SCAN at 500 eV (PAW, Γ point, dipole correction) then relaxed it for up to 12 steps, towards 0.12 eV/Å. Atoms tagged 0 stayed where the potentials put them, and those tagged 2 moved as one body. The undoped stacks' and crystalline oxides' values were calculated beforehand in the DFT code, with the same PAW files. A threshold shift is the vacuum step of a blank, which is the same stack with a layer of HfO₂, less this stack's.", "check_against_measurements": "This method missed its check: for six elements, differences between mean shifts were 0.32 V off, where 0.25 was allowed and predicting no change gives 0.44. That supports a large change's direction, and not its size. The other quantities are unchecked. Measured with Sr alone, in other stacks: the most negative of five caps of unknown dose (Kirsch et al., Applied Physics Letters, 2008), whose shifts were 0.25 to 0.6 V in size (Sivasubramani et al., VLSI Symposium 2007).", "limits": "There is no silicon channel, gate metal or fixed charge, and the layer was put at the interface by hand. The potentials have no explicit long-range electrostatics. PET-MAD's energies favour large dipoles more than r²SCAN's do, so it probably exaggerates differences between layers. The slab's free faces can set its gap. The melt's height is fixed by an assumed volume for each oxide, which the added thickness mostly repeats.", "note": "This is one small glass. Its step scatters from glass to glass by 0.6 to 1.2 V, depending on the layer, so only the mean of many is a prediction. A state's shares are as the DFT code divides it among the atoms, and another division would give other shares.", "zero_of_the_shifts": "The blank only adds HfO₂ to HfO₂, which should shift nothing, yet its vacuum step lies 0.26 ± 0.05 V from that of the stack with no layer, for an unknown cause. So the zero of these shifts is unsure by about that much, and those from the blank were mostly more negative than the measured ones.", "threshold_shift_of_all_cells_V": {"mean": -0.717, "standard_error": 0.08, "cells": 128, "mean_from_the_stack_with_no_layer": -0.452}, "r2SCAN": {"vacuum_step_hafnia_less_silica_eV": -0.821, "slab_gap_eV": 4.015, "highest_filled_state_shares": {"O": 0.92, "Si": 0.01, "Hf": 0.01, "Mg": 0.06, "Sr": 0.01}, "lowest_empty_state_shares": {"O": 0.39, "Si": 0.0, "Hf": 0.61, "Mg": 0.0, "Sr": 0.0}, "threshold_shift_V": -0.594, "largest_force_left_eV_per_angstrom": 0.082, "dopants": {"Mg": {"effective_coordination_number": 4.08, "oxygen_bond_angstrom": 1.989, "share_of_its_oxygens_on_Si": 0.54, "share_of_its_oxygens_on_Hf": 0.38}, "Sr": {"effective_coordination_number": 5.23, "oxygen_bond_angstrom": 2.545, "share_of_its_oxygens_on_Si": 0.52, "share_of_its_oxygens_on_Hf": 0.57}}, "Si_O_Si_bridges": 42, "oxygens_on_one_Si": 12, "O_O_bonds": 0}, "structure_from_the_learned_potentials": {"cell_angstrom": [10.5, 10.5, 28.0], "elements": "O O O O O Si Si O Si Si Si O Si Si O O O Si O Si Si O O Si Si Si O O O O O Si O O O O O O O O Si O O O Si O O O O O O O O Si O O O Si Si O Si Si Si O Si O Si O O O O O Hf O O O Hf O Hf O O O O O O O Hf O O O Hf Hf O O O O Hf O O O O O O Hf Hf O Hf O Hf O O Hf O O Hf Hf O O Hf O Hf O Hf O Hf O Hf O O Hf O Hf O O Hf O O O O O O O Hf Hf Mg Mg Sr Sr O Sr O O O Mg Sr O O Mg O O", "tags": "1010110000001111001011010011000100110011101000010101110010110100101101102112222212121122122122212121111111122221112221122112111222121212212112111111111111111111", "positions_angstrom": [[2.161, 7.487, 11.284], [6.463, 9.793, 5.004], [8.746, 6.299, 11.784], [7.145, 3.904, 5.385], [6.411, 4.836, 11.992], [9.27, 0.702, 8.77], [5.062, 9.721, 5.842], [4.737, 3.018, 5.928], [2.286, 0.317, 5.922], [1.471, 7.931, 7.191], [6.609, 5.971, 8.277], [3.157, 4.156, 7.658], [2.271, 5.887, 11.277], [9.748, 5.01, 11.671], [1.321, 8.083, 8.809], [3.64, 5.331, 11.998], [5.326, 6.929, 7.903], [5.747, 4.28, 6.12], [4.055, 7.146, 14.688], [3.699, 2.698, 7.118], [2.227, 8.619, 10.046], [4.943, 3.236, 10.752], [3.79, 0.089, 5.286], [4.879, 4.27, 12.055], [8.681, 3.822, 5.953], [6.807, 9.943, 8.271], [1.798, 9.937, 10.798], [4.464, 9.308, 11.989], [4.597, 8.189, 5.732], [6.177, 4.528, 7.67], [0.676, 4.201, 8.297], [4.046, 2.189, 9.863], [8.748, 3.639, 7.573], [8.982, 10.395, 5.065], [0.843, 5.312, 11.816], [6.876, 6.053, 9.848], [1.889, 9.407, 6.633], [8.011, 6.479, 7.556], [9.67, 2.149, 9.496], [7.608, 0.849, 8.594], [2.162, 4.154, 8.908], [4.516, 2.015, 8.337], [4.756, 3.429, 13.402], [9.978, 0.842, 7.281], [9.97, 1.032, 5.665], [5.452, 10.163, 7.381], [8.366, 7.775, 5.242], [2.528, 2.828, 9.834], [2.732, 6.909, 6.938], [3.763, 8.777, 9.507], [0.962, 0.732, 5.058], [2.408, 9.193, 15.354], [4.276, 0.753, 10.558], [3.128, 7.843, 15.795], [9.45, 2.54, 5.306], [2.49, 1.681, 6.795], [6.431, 7.475, 12.142], [7.912, 9.303, 5.583], [4.778, 9.619, 10.452], [6.25, 9.483, 9.749], [9.066, 6.73, 6.297], [7.112, 6.263, 11.458], [4.341, 6.862, 6.593], [4.889, 5.607, 5.688], [5.251, 1.988, 14.024], [9.337, 5.275, 5.615], [9.755, 3.628, 8.83], [6.68, 1.524, 13.352], [0.046, 7.358, 6.627], [2.447, 5.478, 9.734], [9.341, 4.475, 10.16], [7.828, 9.237, 7.217], [9.599, 9.407, 21.456], [9.197, 4.308, 17.129], [5.748, 2.186, 15.566], [0.211, 0.657, 21.177], [6.93, 7.656, 22.547], [5.779, 2.407, 22.986], [4.339, 2.405, 21.467], [2.971, 9.398, 22.929], [9.383, 9.458, 19.362], [0.526, 5.907, 22.992], [9.075, 0.003, 14.067], [5.779, 5.91, 22.986], [6.479, 3.636, 17.935], [9.021, 2.403, 19.145], [6.931, 4.157, 22.552], [2.969, 5.902, 22.94], [4.21, 9.409, 19.341], [0.212, 4.155, 21.18], [9.596, 2.407, 21.459], [2.927, 7.608, 18.795], [2.934, 0.655, 20.981], [5.459, 4.155, 21.17], [2.97, 2.397, 22.945], [0.966, 1.341, 18.565], [9.597, 5.907, 21.455], [3.816, 2.427, 19.273], [0.527, 2.404, 22.996], [1.154, 3.91, 17.728], [3.797, 0.652, 17.166], [6.389, 9.928, 15.76], [1.615, 6.075, 18.966], [4.993, 2.461, 17.48], [0.305, 5.825, 17.288], [4.231, 8.044, 17.092], [7.706, 0.826, 15.167], [5.46, 7.653, 21.161], [4.342, 5.903, 21.466], [2.936, 7.643, 20.981], [8.218, 2.411, 22.924], [8.392, 7.607, 18.825], [7.042, 9.088, 18.428], [4.134, 5.911, 19.312], [1.679, 7.652, 22.566], [1.677, 4.152, 22.572], [8.187, 4.157, 20.967], [0.057, 5.563, 15.306], [8.042, 4.384, 18.815], [8.187, 0.661, 20.967], [6.928, 0.658, 22.55], [9.494, 5.846, 19.354], [2.66, 0.475, 18.899], [8.218, 9.408, 22.917], [2.818, 4.368, 18.847], [0.96, 1.412, 15.909], [8.101, 0.472, 18.856], [2.934, 4.145, 20.988], [0.528, 9.405, 22.993], [4.344, 9.403, 21.458], [8.858, 0.682, 17.006], [1.679, 0.653, 22.568], [9.063, 2.508, 15.194], [0.215, 7.658, 21.172], [10.37, 2.383, 17.282], [5.779, 9.407, 22.98], [8.219, 5.911, 22.919], [1.755, 9.213, 18.557], [8.189, 7.655, 20.964], [7.092, 6.161, 18.437], [3.863, 4.081, 17.168], [5.457, 0.657, 21.165], [8.948, 4.521, 14.907], [5.41, 9.735, 17.481], [2.943, 0.201, 12.282], [4.992, 7.955, 13.234], [5.59, 5.761, 16.559], [0.252, 9.468, 16.683], [9.281, 3.928, 12.772], [10.28, 9.525, 12.053], [1.348, 0.577, 13.28], [7.306, 5.398, 14.997], [6.216, 0.974, 18.31], [2.525, 0.597, 15.043], [7.641, 2.493, 11.354], [9.606, 7.46, 17.267], [9.519, 10.079, 9.833], [10.47, 1.436, 14.239], [2.063, 6.989, 16.712], [4.023, 0.986, 13.846]]}, "structure_after_r2SCAN": {"cell_angstrom": [10.5, 10.5, 28.0], "elements": "O O O O O Si Si O Si Si Si O Si Si O O O Si O Si Si O O Si Si Si O O O O O Si O O O O O O O O Si O O O Si O O O O O O O O Si O O O Si Si O Si Si Si O Si O Si O O O O O Hf O O O Hf O Hf O O O O O O O Hf O O O Hf Hf O O O O Hf O O O O O O Hf Hf O Hf O Hf O O Hf O O Hf Hf O O Hf O Hf O Hf O Hf O Hf O O Hf O Hf O O Hf O O O O O O O Hf Hf Mg Mg Sr Sr O Sr O O O Mg Sr O O Mg O O", "tags": "1010110000001111001011010011000100110011101000010101110010110100101101102112222212121122122122212121111111122221112221122112111222121212212112111111111111111111", "positions_angstrom": [[2.03, 7.451, 11.278], [6.463, 9.793, 5.004], [8.683, 6.219, 11.813], [7.145, 3.904, 5.385], [6.286, 4.876, 11.923], [9.256, 0.702, 8.749], [5.062, 9.721, 5.842], [4.737, 3.018, 5.928], [2.286, 0.317, 5.922], [1.471, 7.931, 7.191], [6.609, 5.971, 8.277], [3.157, 4.156, 7.658], [2.178, 5.85, 11.274], [9.656, 4.929, 11.599], [1.301, 8.017, 8.793], [3.498, 5.236, 11.996], [5.326, 6.929, 7.903], [5.747, 4.28, 6.12], [3.965, 7.062, 14.366], [3.699, 2.698, 7.118], [2.218, 8.544, 10.019], [4.876, 3.177, 10.771], [3.79, 0.089, 5.286], [4.79, 4.266, 12.042], [8.681, 3.822, 5.953], [6.807, 9.943, 8.271], [1.738, 9.901, 10.639], [4.453, 9.308, 12.004], [4.597, 8.189, 5.732], [6.177, 4.528, 7.67], [0.676, 4.201, 8.297], [3.994, 2.146, 9.852], [8.748, 3.639, 7.573], [8.982, 10.395, 5.065], [0.748, 5.226, 11.749], [6.864, 6.114, 9.846], [1.889, 9.407, 6.633], [8.011, 6.479, 7.556], [9.679, 2.136, 9.48], [7.588, 0.875, 8.575], [2.158, 4.153, 8.904], [4.516, 2.015, 8.337], [4.708, 3.423, 13.396], [9.978, 0.842, 7.281], [9.97, 1.032, 5.665], [5.452, 10.163, 7.381], [8.366, 7.775, 5.242], [2.487, 2.804, 9.802], [2.732, 6.909, 6.938], [3.775, 8.655, 9.543], [0.962, 0.732, 5.058], [2.183, 8.988, 15.076], [4.199, 0.686, 10.482], [2.921, 7.621, 15.438], [9.45, 2.54, 5.306], [2.49, 1.681, 6.795], [6.466, 7.547, 12.175], [7.912, 9.303, 5.583], [4.763, 9.566, 10.466], [6.239, 9.489, 9.742], [9.066, 6.73, 6.297], [7.046, 6.291, 11.477], [4.341, 6.862, 6.593], [4.889, 5.607, 5.688], [5.064, 1.878, 13.807], [9.337, 5.275, 5.615], [9.758, 3.617, 8.813], [6.417, 1.354, 13.044], [0.046, 7.358, 6.627], [2.426, 5.48, 9.724], [9.264, 4.508, 10.06], [7.828, 9.237, 7.217], [9.344, 9.139, 21.087], [8.946, 4.043, 16.792], [5.629, 1.88, 15.335], [-0.043, 0.389, 20.807], [6.675, 7.389, 22.178], [5.524, 2.139, 22.617], [4.085, 2.137, 21.097], [2.716, 9.131, 22.559], [9.114, 9.191, 18.985], [0.272, 5.64, 22.623], [8.82, -0.209, 13.688], [5.525, 5.642, 22.617], [6.199, 3.365, 17.679], [8.764, 2.118, 18.777], [6.676, 3.89, 22.183], [2.715, 5.634, 22.571], [3.988, 9.16, 18.959], [-0.043, 3.887, 20.81], [9.341, 2.139, 21.09], [2.696, 7.341, 18.442], [2.679, 0.388, 20.612], [5.204, 3.887, 20.801], [2.716, 2.13, 22.576], [0.727, 1.07, 18.231], [9.343, 5.639, 21.086], [3.563, 2.152, 18.926], [0.272, 2.136, 22.627], [0.89, 3.656, 17.397], [3.531, 0.399, 16.792], [6.003, 9.538, 15.189], [1.378, 5.82, 18.591], [4.742, 2.199, 17.177], [0.085, 5.579, 16.917], [3.991, 7.78, 16.779], [7.46, 0.545, 14.813], [5.206, 7.385, 20.792], [4.087, 5.635, 21.096], [2.682, 7.375, 20.611], [7.963, 2.143, 22.555], [8.147, 7.34, 18.446], [6.808, 8.806, 17.94], [3.886, 5.636, 18.934], [1.424, 7.384, 22.196], [1.422, 3.884, 22.203], [7.932, 3.889, 20.598], [-0.175, 5.299, 14.957], [7.787, 4.139, 18.47], [7.932, 0.393, 20.598], [6.673, 0.39, 22.18], [9.247, 5.593, 18.989], [2.42, 0.199, 18.548], [7.963, 9.14, 22.548], [2.563, 4.102, 18.49], [0.66, 1.198, 15.612], [7.828, 0.194, 18.495], [2.68, 3.877, 20.619], [0.273, 9.137, 22.624], [4.089, 9.136, 21.089], [8.564, 0.377, 16.634], [1.424, 0.385, 22.198], [8.72, 2.243, 14.853], [-0.04, 7.39, 20.802], [10.108, 2.138, 16.991], [5.524, 9.139, 22.61], [7.964, 5.643, 22.55], [1.516, 8.941, 18.22], [7.934, 7.387, 20.595], [6.85, 5.894, 18.058], [3.591, 3.782, 16.802], [5.202, 0.389, 20.795], [8.682, 4.278, 14.646], [5.152, 9.464, 17.069], [2.79, 0.107, 12.142], [5.267, 8.301, 13.484], [5.297, 5.492, 16.195], [0.007, 9.23, 16.374], [9.151, 3.736, 12.561], [10.196, 9.248, 11.872], [1.136, 0.347, 13.086], [7.084, 5.222, 14.714], [5.949, 0.664, 17.935], [2.286, 0.422, 14.834], [7.494, 2.385, 11.145], [9.385, 7.208, 16.907], [9.444, 10.016, 9.744], [10.214, 1.249, 13.918], [1.856, 6.709, 16.308], [3.74, 1.018, 13.644]]}, "run_times": ["melt and quench of 2 cells with the learned potential PET-MAD, 64 runs (160 atoms): 1,977 to 6,755 s each on 4 vCPUs (AMD EPYC, Intel Xeon).", "r²SCAN relaxation, 128 runs (160 atoms): 87 to 1,146 s each on 16 vCPUs (AMD EPYC, Intel Xeon).", "HSE06 single point, 4 runs (160 atoms): 406 to 487 s each on 16 vCPUs (AMD EPYC)."]}